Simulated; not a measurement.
{"material": "NiGe on 6H-SiC(0001)", "family": "contacts to silicon carbide", "design": {"semiconductor": "6H-SiC", "face": "(0001)", "contact": "NiGe"}, "name": "NiGe on 6H-SiC(0001)", "semiconductor": "6H-SiC", "semiconductor_face": "(0001)", "contact": "NiGe", "contact_structure": "MnP type", "contact_space_group": "Pnma", "spin": "none, so any magnetic order is left out", "terminating_element": null, "segregated_element": null, "method": "Periodic cells of alternating semiconductor and contact, each with two interfaces and its own orientation of the contact, which takes the strain. The learned potential PET-MAD chose each cell's endings and arrangement. Our DFT code then relaxed all but the semiconductor's middle in r²SCAN (PAW, 480 eV). A barrier joins r²SCAN's Fermi level to the bulk's HSE06 band edges through the electrostatic potential in that middle, with spin–orbit coupling in the valence edge. It is the named face's, and the interface energy is the mean of that face's and the opposite one's. The interface energy is against the bulk semiconductor and the strained contact, whose strain energy is the learned potential's, at the chemical potentials given, which are in the middle of any range that is left free, and against the pure element for any added atoms. That with no reservoir has each cell at the potentials that favour it least, of those that the two crystals allow. A relaxation has settled once its forces are under 0.12 eV/Å and the next step promises under 0.03 eV, or once they are under 0.35 eV/Å and two steps have gained under 0.03 eV.", "check_against_measurements": {"summary": "This method failed its comparison with measurements on such contacts. Against 8 published barriers of cleanly laid or reacted contacts on bare 6H-SiC, it was 0.39 eV off (root mean square), and 0.18 eV too high on average. Seven more, on oxygen-covered 3C-SiC, were 0.71 eV too low. Over all 15, the difference between two contacts was 0.51 eV off, which is worse than the 0.41 eV of predicting none, and had the right sign in only 12 of 23 pairs that differ by 0.2 eV or more. Most compounds, and interface energies, are unchecked. The calculated gaps are 0.11 to 0.14 eV under the measured ones in Hara's thesis (Kyoto University). So these values are this method's, and aren't known to be a real contact's.", "properties": {}}, "notes": ["on this polar face the barrier is rough, as the potential's slope in the semiconductor's middle is followed in a straight line to the face", "every interface is clean and at 0 K; the search lets the outer 3 to 4 Å of each crystal mix, which for a reactive metal can take up most or all of the contact, as that may be only 11 Å thick", "the search is short and can miss the lowest arrangement, and the barriers have no image lowering or band bending", "the k-mesh is shifted to leave out the zone's centre, so states at a band's very edge aren't sampled; a negative barrier means that the Fermi level lies in the band, and its size is rough", "VASP supplied the band edges' small steps from the k-mesh to the true extrema, and the spin–orbit shift", "the search could add or remove outer atoms, so the element that meets the contact needn't be the one that usually ends this face"], "electron_barrier_eV": 1.28, "hole_barrier_eV": 1.63, "hse06_band_gap_eV": 2.91, "interface_energy_J_per_m2": 1.62, "interface_energy_with_no_reservoir_J_per_m2": 2.18, "values_are": "means over the cells", "cells_without_a_result": 0, "barrier_standard_error_eV": 0.19, "barrier_standard_error_is": "from the 0.27 eV by which such a contact's cells usually scatter", "chemical_potentials_against_the_elements_eV": {"Si": -0.36, "C": -0.36, "Ni": -0.26, "Ge": -0.26}, "cells": [{"contact_face": "(010)", "contact_strains_percent": [6.0, 0.4], "area_angstrom2": 32.8, "formula": "C36Ge14Ni16Si40", "electron_barrier_eV": 1.45, "hole_barrier_eV": 1.46, "interface_energy_J_per_m2": 1.45, "rough_electron_barrier_at_the_opposite_face_eV": 1.36, "k_mesh": [6, 4, 1], "largest_force_eV_per_angstrom": 0.094, "relaxation_settled": true, "thickest_mixed_layer_angstrom": 0.0, "contact_atoms": 30, "contact_atoms_over_3.6_angstrom_from_the_semiconductors": 20, "structure_from_the_learned_potential": {"lattice_angstrom": [[0.0, 5.329, 0.0], [-6.153, 0.0, 0.0], [1.553, 0.166, 37.176]], "species": ["Ge", "Ni", "Ni", "Ge", "Ni", "Ni", "Si", "Si", "Si", "Si", "C", "C", "C", "C", "Si", "Si", "Si", "Si", "C", "C", "C", "C", "Si", "Si", "Si", "Si", "C", "C", "C", "C", "Si", "Si", "Si", "Si", "C", "C", "C", "C", "Si", "Si", "Si", "Si", "C", "C", "C", "C", "Si", "Si", "Si", "Si", "C", "C", "C", "C", "Si", "Si", "Si", "Si", "C", "C", "C", "C", "Si", "Si", "Si", "Si", "C", "C", "C", "C", "Si", "Si", "Si", "Si", "C", "C", "C", "C", "Si", "Si", "Si", "Si", "Ge", "Ge", "Ni", "Ni", "Ni", "Ni", "Ge", "Ge", "Ni", "Ge", "Ge", "Ni", "Ge", "Ge", "Ni", "Ni", "Ni", "Ge", "Ge", "Ni", "Ge", "Ge", "Ni", "Ni"], "cartesian_positions_angstrom": [[-3.538, 4.776, -14.71], [-5.714, 3.817, -14.763], [-5.081, 1.156, -14.763], [-1.102, 2.11, -14.684], [-1.724, 4.097, -13.461], [-2.927, 1.422, -13.446], [-5.885, 3.825, -12.295], [-4.876, 0.997, -12.278], [-3.452, 3.368, -12.257], [-1.18, 0.699, -12.253], [-6.15, 3.563, -10.39], [-3.111, 3.539, -10.39], [-1.508, 0.875, -10.387], [-4.616, 0.896, -10.372], [-1.549, 4.422, -9.789], [-3.068, 1.76, -9.784], [-6.145, 1.788, -9.752], [-4.626, 4.449, -9.741], [-1.546, 4.435, -7.886], [-3.071, 1.772, -7.883], [-6.153, 1.781, -7.865], [-4.617, 4.444, -7.86], [-0.008, -0.001, -7.24], [-1.54, 2.664, -7.239], [-4.611, 2.663, -7.237], [-3.076, -0.0, -7.238], [-3.077, 5.328, -5.344], [-4.614, 2.663, -5.344], [-0.004, 0.0, -5.346], [-1.541, 2.665, -5.345], [-4.617, 4.441, -4.721], [-0.001, 1.777, -4.72], [-1.539, 4.44, -4.718], [-3.077, 1.775, -4.718], [-4.615, 4.441, -2.831], [0.0, 1.776, -2.831], [-1.538, 4.441, -2.831], [-3.077, 1.776, -2.831], [0.0, 3.553, -2.204], [-1.538, 0.888, -2.204], [-3.077, 3.553, -2.204], [-4.615, 0.888, -2.204], [0.0, 3.553, -0.317], [-1.538, 0.888, -0.317], [-3.077, 3.553, -0.317], [-4.615, 0.888, -0.317], [-3.077, 5.329, 0.314], [-4.615, 2.664, 0.314], [0.0, 0.0, 0.314], [-1.538, 2.664, 0.314], [-3.077, 5.329, 2.206], [-4.615, 2.664, 2.206], [0.0, 0.0, 2.206], [-1.538, 2.664, 2.206], [0.0, 3.553, 2.831], [-1.538, 0.888, 2.831], [-3.077, 3.553, 2.831], [-4.615, 0.888, 2.831], [-0.0, 3.551, 4.721], [-1.538, 0.887, 4.721], [-3.075, 3.555, 4.72], [-4.616, 0.891, 4.72], [-4.616, 4.443, 5.342], [-0.003, 1.775, 5.354], [-1.535, 4.44, 5.354], [-3.076, 1.778, 5.343], [-3.078, 1.78, 7.225], [-4.615, 4.446, 7.224], [-1.532, 4.44, 7.251], [-0.006, 1.776, 7.251], [-4.61, 2.672, 7.857], [-3.082, 5.336, 7.857], [-6.139, 5.326, 7.881], [-1.554, 2.661, 7.881], [-4.614, 2.668, 9.729], [-3.082, 5.334, 9.729], [-6.12, 5.326, 9.806], [-1.573, 2.663, 9.806], [-6.152, 1.8, 10.347], [-1.543, 4.466, 10.347], [-3.123, 1.751, 10.479], [-4.57, 4.414, 10.48], [-5.756, 2.323, 12.643], [-1.928, 4.987, 12.646], [-3.503, 1.372, 12.765], [-4.183, 4.037, 12.766], [-1.091, 1.25, 14.279], [-0.442, 3.914, 14.279], [-5.008, 0.288, 14.223], [-2.679, 2.952, 14.223], [-3.529, 1.322, 15.837], [-5.834, 2.331, 15.927], [-1.851, 4.996, 15.927], [-4.156, 3.987, 15.834], [-4.897, 0.24, 17.538], [-2.791, 2.909, 17.539], [-1.081, 1.286, 17.558], [-0.454, 3.949, 17.559], [-3.535, 1.304, 19.215], [-5.858, 2.339, 19.229], [-1.827, 5.006, 19.23], [-4.152, 3.97, 19.22], [-4.94, 0.246, 20.875], [-2.746, 2.909, 20.873], [-1.09, 1.28, 20.911], [-0.44, 3.94, 20.908]]}, "structure_relaxed_in_r2scan": {"lattice_angstrom": [[0.0, 5.329, 0.0], [-6.153, 0.0, 0.0], [1.541, 0.193, 37.2]], "species": ["Ge", "Ni", "Ni", "Ge", "Ni", "Ni", "Si", "Si", "Si", "Si", "C", "C", "C", "C", "Si", "Si", "Si", "Si", "C", "C", "C", "C", "Si", "Si", "Si", "Si", "C", "C", "C", "C", "Si", "Si", "Si", "Si", "C", "C", "C", "C", "Si", "Si", "Si", "Si", "C", "C", "C", "C", "Si", "Si", "Si", "Si", "C", "C", "C", "C", "Si", "Si", "Si", "Si", "C", "C", "C", "C", "Si", "Si", "Si", "Si", "C", "C", "C", "C", "Si", "Si", "Si", "Si", "C", "C", "C", "C", "Si", "Si", "Si", "Si", "Ge", "Ge", "Ni", "Ni", "Ni", "Ni", "Ge", "Ge", "Ni", "Ge", "Ge", "Ni", "Ge", "Ge", "Ni", "Ni", "Ni", "Ge", "Ge", "Ni", "Ge", "Ge", "Ni", "Ni"], "cartesian_positions_angstrom": [[-3.53, 4.764, -14.681], [-5.696, 3.796, -14.792], [-5.069, 1.126, -14.789], [-1.085, 2.103, -14.704], [-1.69, 4.097, -13.455], [-2.906, 1.433, -13.467], [-5.893, 3.662, -12.272], [-4.9, 1.152, -12.287], [-3.424, 3.357, -12.245], [-1.183, 0.704, -12.245], [-6.155, 3.565, -10.369], [-3.106, 3.541, -10.389], [-1.515, 0.877, -10.388], [-4.626, 0.903, -10.385], [-1.549, 4.43, -9.779], [-3.075, 1.763, -9.784], [-6.149, 1.789, -9.737], [-4.628, 4.456, -9.748], [-1.549, 4.438, -7.881], [-3.074, 1.774, -7.885], [-6.158, 1.782, -7.859], [-4.618, 4.449, -7.865], [-0.009, 0.002, -7.239], [-1.544, 2.668, -7.237], [-4.613, 2.668, -7.241], [-3.078, 0.005, -7.239], [-3.078, 5.334, -5.346], [-4.614, 2.668, -5.348], [-0.004, 0.003, -5.346], [-1.542, 2.669, -5.345], [-4.616, 4.443, -4.72], [-0.002, 1.779, -4.72], [-1.541, 4.443, -4.717], [-3.078, 1.779, -4.718], [-4.615, 4.441, -2.831], [0.0, 1.776, -2.831], [-1.538, 4.441, -2.831], [-3.077, 1.776, -2.831], [0.0, 3.553, -2.204], [-1.538, 0.888, -2.204], [-3.077, 3.553, -2.204], [-4.615, 0.888, -2.204], [0.0, 3.553, -0.317], [-1.538, 0.888, -0.317], [-3.077, 3.553, -0.317], [-4.615, 0.888, -0.317], [-3.077, 5.329, 0.314], [-4.615, 2.664, 0.314], [0.0, 0.0, 0.314], [-1.538, 2.664, 0.314], [-3.077, 5.329, 2.206], [-4.615, 2.664, 2.206], [0.0, 0.0, 2.206], [-1.538, 2.664, 2.206], [0.0, 3.553, 2.831], [-1.538, 0.888, 2.831], [-3.077, 3.553, 2.831], [-4.615, 0.888, 2.831], [0.0, 3.548, 4.72], [-1.538, 0.884, 4.72], [-3.074, 3.552, 4.72], [-4.617, 0.888, 4.72], [-4.616, 4.44, 5.342], [-0.004, 1.773, 5.353], [-1.534, 4.438, 5.352], [-3.075, 1.775, 5.342], [-3.077, 1.772, 7.225], [-4.614, 4.436, 7.225], [-1.532, 4.435, 7.249], [-0.005, 1.771, 7.249], [-4.608, 2.664, 7.859], [-3.082, 5.328, 7.858], [-6.138, 5.321, 7.881], [-1.552, 2.656, 7.881], [-4.607, 2.662, 9.734], [-3.082, 5.326, 9.734], [-6.123, 5.321, 9.805], [-1.565, 2.657, 9.805], [-6.147, 1.793, 10.344], [-1.542, 4.458, 10.344], [-3.115, 1.744, 10.47], [-4.574, 4.408, 10.469], [-5.747, 2.326, 12.626], [-1.944, 4.991, 12.625], [-3.492, 1.373, 12.756], [-4.198, 4.037, 12.757], [-1.084, 1.261, 14.258], [-0.453, 3.926, 14.259], [-5.005, 0.306, 14.195], [-2.684, 2.97, 14.196], [-3.531, 1.331, 15.826], [-5.855, 2.347, 15.92], [-1.834, 5.013, 15.922], [-4.158, 3.996, 15.827], [-4.88, 0.255, 17.541], [-2.807, 2.919, 17.539], [-1.08, 1.311, 17.581], [-0.455, 3.975, 17.581], [-3.54, 1.319, 19.229], [-5.852, 2.353, 19.242], [-1.836, 5.017, 19.242], [-4.146, 3.983, 19.228], [-4.938, 0.254, 20.894], [-2.748, 2.919, 20.893], [-1.078, 1.292, 20.911], [-0.458, 3.959, 20.912]]}}, {"contact_face": "(100)", "contact_strains_percent": [6.0, 3.0], "area_angstrom2": 65.6, "formula": "C64Ge30Ni39Si72", "electron_barrier_eV": 1.1, "hole_barrier_eV": 1.81, "interface_energy_J_per_m2": 1.8, "rough_electron_barrier_at_the_opposite_face_eV": 1.22, "k_mesh": [4, 4, 1], "largest_force_eV_per_angstrom": 0.047, "relaxation_settled": true, "thickest_mixed_layer_angstrom": 0.0, "contact_atoms": 69, "contact_atoms_over_3.6_angstrom_from_the_semiconductors": 44, "structure_from_the_learned_potential": {"lattice_angstrom": [[6.153, 0.0, 0.0], [0.0, 10.658, 0.0], [0.722, 0.658, 36.061]], "species": ["Ni", "Ni", "Ni", "Ni", "Ni", "Ni", "Ge", "Ge", "Ge", "Ge", "Ge", "Ge", "Ni", "Ni", "Ni", "Ni", "Ni", "Ni", "Ni", "Si", "Si", "Si", "Si", "Si", "Si", "Si", "Si", "C", "C", "C", "C", "C", "C", "C", "C", "Si", "Si", "Si", "Si", "Si", "Si", "Si", "Si", "C", "C", "C", "C", "C", "C", "C", "C", "Si", "Si", "Si", "Si", "Si", "Si", "Si", "Si", "C", "C", "C", "C", "C", "C", "C", "C", "Si", "Si", "Si", "Si", "Si", "Si", "Si", "Si", "C", "C", "C", "C", "C", "C", "C", "C", "Si", "Si", "Si", "Si", "Si", "Si", "Si", "Si", "C", "C", "C", "C", "C", "C", "C", "C", "Si", "Si", "Si", "Si", "Si", "Si", "Si", "Si", "C", "C", "C", "C", "C", "C", "C", "C", "Si", "Si", "Si", "Si", "Si", "Si", "Si", "Si", "C", "C", "C", "C", "C", "C", "C", "C", "Si", "Si", "Si", "Si", "Si", "Si", "Si", "Si", "C", "C", "C", "C", "C", "C", "C", "C", "Si", "Si", "Si", "Si", "Si", "Si", "Si", "Si", "Ni", "Ni", "Ni", "Ni", "Ni", "Ni", "Ni", "Ge", "Ge", "Ge", "Ge", "Ni", "Ge", "Ge", "Ni", "Ni", "Ni", "Ni", "Ni", "Ni", "Ge", "Ge", "Ge", "Ge", "Ge", "Ge", "Ni", "Ni", "Ni", "Ni", "Ni", "Ni", "Ge", "Ge", "Ge", "Ge", "Ge", "Ge", "Ni", "Ni", "Ni", "Ni", "Ni", "Ni", "Ge", "Ge", "Ge", "Ge", "Ge", "Ge"], "cartesian_positions_angstrom": [[4.526, 8.098, -13.736], [1.138, 6.262, -13.692], [4.664, 0.939, -13.653], [1.288, 2.673, -13.646], [4.534, 4.589, -13.576], [1.324, 9.836, -13.564], [3.305, 6.436, -12.606], [3.53, 2.68, -12.479], [3.436, 9.896, -12.436], [0.268, 8.054, -12.442], [0.398, 4.41, -12.378], [0.461, 0.925, -12.28], [1.375, 6.206, -11.152], [1.586, 2.654, -11.13], [4.461, 8.224, -11.126], [4.542, 0.902, -11.115], [3.169, 4.564, -11.066], [5.155, 5.856, -11.04], [2.036, 8.536, -11.052], [3.155, 6.899, -9.857], [0.081, 7.488, -9.82], [5.969, 2.09, -9.775], [2.788, 1.332, -9.761], [1.329, 4.404, -9.76], [5.076, 9.888, -9.724], [4.796, 4.166, -9.649], [1.379, 10.013, -9.589], [3.098, 7.07, -7.935], [0.019, 7.15, -7.924], [3.047, 1.753, -7.894], [6.139, 1.774, -7.88], [1.511, 4.443, -7.879], [4.635, 9.791, -7.869], [4.602, 4.428, -7.814], [1.56, 9.762, -7.75], [4.621, 8.003, -7.277], [6.139, 5.354, -7.257], [1.522, 2.657, -7.249], [3.067, 5.318, -7.252], [1.564, 7.983, -7.247], [4.59, 2.64, -7.235], [3.095, 10.652, -7.208], [0.01, 0.007, -7.198], [0.001, 0.007, -5.319], [3.089, 0.002, -5.325], [1.532, 2.666, -5.354], [-0.005, 5.341, -5.359], [4.604, 2.656, -5.343], [3.068, 5.328, -5.356], [1.547, 7.979, -5.35], [4.614, 7.992, -5.37], [4.619, 9.768, -4.711], [1.545, 9.765, -4.717], [6.149, 1.78, -4.71], [4.61, 4.44, -4.727], [3.071, 1.777, -4.711], [1.532, 4.444, -4.723], [6.154, 7.108, -4.722], [3.081, 7.102, -4.72], [4.615, 9.77, -2.831], [1.538, 9.77, -2.831], [6.153, 1.776, -2.831], [4.615, 4.441, -2.831], [3.077, 1.776, -2.831], [1.538, 4.441, -2.831], [6.153, 7.105, -2.831], [3.077, 7.105, -2.831], [3.077, 8.882, -2.204], [6.153, 8.882, -2.204], [4.615, 0.888, -2.204], [3.077, 3.553, -2.204], [1.538, 0.888, -2.204], [6.153, 3.553, -2.204], [4.615, 6.217, -2.204], [1.538, 6.217, -2.204], [3.077, 8.882, -0.317], [6.153, 8.882, -0.317], [4.615, 0.888, -0.317], [3.077, 3.553, -0.317], [1.538, 0.888, -0.317], [6.153, 3.553, -0.317], [4.615, 6.217, -0.317], [1.538, 6.217, -0.317], [0.0, 0.0, 0.314], [3.077, 0.0, 0.314], [1.538, 2.664, 0.314], [0.0, 5.329, 0.314], [4.615, 2.664, 0.314], [3.077, 5.329, 0.314], [1.538, 7.993, 0.314], [4.615, 7.993, 0.314], [0.0, 0.0, 2.206], [3.077, 0.0, 2.206], [1.538, 2.664, 2.206], [0.0, 5.329, 2.206], [4.615, 2.664, 2.206], [3.077, 5.329, 2.206], [1.538, 7.993, 2.206], [4.615, 7.993, 2.206], [3.077, 8.882, 2.831], [6.153, 8.882, 2.831], [4.615, 0.888, 2.831], [3.077, 3.553, 2.831], [1.538, 0.888, 2.831], [6.153, 3.553, 2.831], [4.615, 6.217, 2.831], [1.538, 6.217, 2.831], [3.08, 8.879, 4.716], [6.157, 8.884, 4.722], [4.612, 0.892, 4.722], [3.073, 3.553, 4.727], [1.536, 0.888, 4.721], [6.15, 3.558, 4.722], [4.617, 6.22, 4.725], [1.54, 6.216, 4.724], [4.614, 9.771, 5.34], [1.548, 9.767, 5.346], [6.153, 1.782, 5.344], [4.611, 4.444, 5.348], [3.07, 1.774, 5.351], [1.534, 4.44, 5.352], [6.159, 7.109, 5.344], [3.077, 7.106, 5.347], [4.62, 9.768, 7.223], [-0.001, 1.786, 7.231], [1.56, 9.764, 7.236], [0.011, 7.112, 7.241], [3.064, 1.774, 7.245], [3.079, 7.105, 7.245], [4.605, 4.446, 7.248], [1.523, 4.439, 7.26], [0.013, 10.657, 7.824], [4.627, 8.0, 7.855], [6.138, 5.346, 7.864], [3.061, 5.332, 7.862], [4.601, 2.653, 7.858], [1.549, 7.997, 7.88], [3.095, 10.658, 7.888], [1.532, 2.658, 7.89], [0.031, 10.659, 9.675], [4.582, 2.647, 9.743], [4.639, 7.994, 9.753], [1.562, 7.997, 9.786], [3.044, 5.325, 9.793], [6.125, 5.365, 9.779], [3.129, 10.655, 9.8], [1.53, 2.649, 9.822], [4.566, 4.397, 10.313], [3.131, 7.105, 10.374], [1.495, 4.457, 10.376], [6.111, 1.737, 10.385], [4.7, 9.778, 10.407], [1.55, 9.816, 10.406], [-0.003, 7.157, 10.479], [3.084, 1.753, 10.53], [1.694, 7.961, 11.897], [5.824, 5.172, 11.927], [1.159, 3.038, 12.064], [5.592, 9.043, 12.395], [5.558, 1.209, 12.496], [1.641, 10.505, 12.551], [3.145, 1.786, 12.822], [3.973, 7.131, 12.936], [4.698, 3.42, 13.02], [3.961, 10.315, 13.25], [1.347, 4.956, 13.565], [0.088, 6.903, 13.536], [1.192, 8.832, 14.041], [1.053, 1.648, 14.021], [2.46, 6.83, 14.725], [2.547, 3.392, 14.769], [4.861, 5.107, 14.701], [4.928, 8.728, 14.862], [4.929, 1.589, 14.889], [2.39, 10.572, 15.018], [0.059, 3.451, 15.822], [0.009, 6.868, 15.883], [0.012, 10.488, 16.01], [3.161, 1.68, 16.421], [3.162, 5.148, 16.309], [3.103, 8.642, 16.322], [5.419, 1.697, 17.378], [5.413, 5.15, 17.356], [5.367, 8.642, 17.354], [1.847, 3.432, 17.386], [1.842, 6.875, 17.359], [1.939, 10.506, 17.445], [4.132, 3.406, 18.442], [4.123, 6.904, 18.443], [4.186, 10.513, 18.433], [1.093, 1.63, 18.85], [1.051, 5.144, 18.884], [1.082, 8.707, 18.806], [5.025, 1.631, 19.887], [4.97, 5.137, 19.906], [5.006, 8.733, 19.841], [2.314, 3.387, 19.937], [2.27, 6.922, 19.897], [2.298, 10.501, 19.925], [0.062, 3.411, 21.04], [0.015, 6.942, 20.922], [0.097, 10.498, 20.98], [3.179, 1.594, 21.326], [3.112, 5.163, 21.333], [3.097, 8.705, 21.256]]}, "structure_relaxed_in_r2scan": {"lattice_angstrom": [[6.153, 0.0, 0.0], [0.0, 10.658, 0.0], [0.718, 0.637, 35.991]], "species": ["Ni", "Ni", "Ni", "Ni", "Ni", "Ni", "Ge", "Ge", "Ge", "Ge", "Ge", "Ge", "Ni", "Ni", "Ni", "Ni", "Ni", "Ni", "Ni", "Si", "Si", "Si", "Si", "Si", "Si", "Si", "Si", "C", "C", "C", "C", "C", "C", "C", "C", "Si", "Si", "Si", "Si", "Si", "Si", "Si", "Si", "C", "C", "C", "C", "C", "C", "C", "C", "Si", "Si", "Si", "Si", "Si", "Si", "Si", "Si", "C", "C", "C", "C", "C", "C", "C", "C", "Si", "Si", "Si", "Si", "Si", "Si", "Si", "Si", "C", "C", "C", "C", "C", "C", "C", "C", "Si", "Si", "Si", "Si", "Si", "Si", "Si", "Si", "C", "C", "C", "C", "C", "C", "C", "C", "Si", "Si", "Si", "Si", "Si", "Si", "Si", "Si", "C", "C", "C", "C", "C", "C", "C", "C", "Si", "Si", "Si", "Si", "Si", "Si", "Si", "Si", "C", "C", "C", "C", "C", "C", "C", "C", "Si", "Si", "Si", "Si", "Si", "Si", "Si", "Si", "C", "C", "C", "C", "C", "C", "C", "C", "Si", "Si", "Si", "Si", "Si", "Si", "Si", "Si", "Ni", "Ni", "Ni", "Ni", "Ni", "Ni", "Ni", "Ge", "Ge", "Ge", "Ge", "Ni", "Ge", "Ge", "Ni", "Ni", "Ni", "Ni", "Ni", "Ni", "Ge", "Ge", "Ge", "Ge", "Ge", "Ge", "Ni", "Ni", "Ni", "Ni", "Ni", "Ni", "Ge", "Ge", "Ge", "Ge", "Ge", "Ge", "Ni", "Ni", "Ni", "Ni", "Ni", "Ni", "Ge", "Ge", "Ge", "Ge", "Ge", "Ge"], "cartesian_positions_angstrom": [[4.45, 8.193, -13.704], [1.249, 6.296, -13.66], [4.587, 0.916, -13.639], [1.385, 2.758, -13.634], [4.487, 4.604, -13.518], [1.33, 9.848, -13.525], [3.353, 6.475, -12.558], [3.528, 2.681, -12.483], [3.402, 9.93, -12.346], [0.234, 8.058, -12.464], [0.41, 4.447, -12.409], [0.425, 1.021, -12.37], [1.375, 6.208, -11.155], [1.571, 2.651, -11.128], [4.476, 8.215, -11.113], [4.53, 0.952, -11.112], [3.163, 4.567, -11.064], [5.162, 5.828, -11.003], [2.023, 8.513, -11.074], [3.152, 6.899, -9.855], [0.073, 7.468, -9.818], [5.976, 2.094, -9.774], [2.753, 1.312, -9.76], [1.334, 4.415, -9.769], [5.112, 9.907, -9.738], [4.766, 4.16, -9.632], [1.396, 9.993, -9.581], [3.096, 7.072, -7.941], [0.018, 7.147, -7.923], [3.042, 1.753, -7.9], [6.137, 1.772, -7.881], [1.505, 4.444, -7.89], [4.641, 9.792, -7.88], [4.602, 4.421, -7.804], [1.564, 9.755, -7.743], [4.623, 8.006, -7.286], [6.138, 5.354, -7.256], [1.518, 2.657, -7.254], [3.064, 5.321, -7.257], [1.561, 7.98, -7.244], [4.588, 2.636, -7.232], [3.098, 10.653, -7.213], [0.012, 0.003, -7.198], [0.004, 0.009, -5.318], [3.093, 0.004, -5.326], [1.533, 2.668, -5.354], [-0.004, 5.341, -5.358], [4.605, 2.656, -5.34], [3.066, 5.33, -5.357], [1.548, 7.979, -5.346], [4.614, 7.996, -5.371], [4.62, 9.769, -4.713], [1.548, 9.766, -4.721], [6.15, 1.78, -4.712], [4.609, 4.441, -4.73], [3.072, 1.776, -4.712], [1.532, 4.445, -4.724], [6.154, 7.108, -4.724], [3.081, 7.101, -4.721], [4.615, 9.77, -2.831], [1.538, 9.77, -2.831], [6.153, 1.776, -2.831], [4.615, 4.441, -2.831], [3.077, 1.776, -2.831], [1.538, 4.441, -2.831], [6.153, 7.105, -2.831], [3.077, 7.105, -2.831], [3.077, 8.882, -2.204], [6.153, 8.882, -2.204], [4.615, 0.888, -2.204], [3.077, 3.553, -2.204], [1.538, 0.888, -2.204], [6.153, 3.553, -2.204], [4.615, 6.217, -2.204], [1.538, 6.217, -2.204], [3.077, 8.882, -0.317], [6.153, 8.882, -0.317], [4.615, 0.888, -0.317], [3.077, 3.553, -0.317], [1.538, 0.888, -0.317], [6.153, 3.553, -0.317], [4.615, 6.217, -0.317], [1.538, 6.217, -0.317], [0.0, 0.0, 0.314], [3.077, 0.0, 0.314], [1.538, 2.664, 0.314], [0.0, 5.329, 0.314], [4.615, 2.664, 0.314], [3.077, 5.329, 0.314], [1.538, 7.993, 0.314], [4.615, 7.993, 0.314], [0.0, 0.0, 2.206], [3.077, 0.0, 2.206], [1.538, 2.664, 2.206], [0.0, 5.329, 2.206], [4.615, 2.664, 2.206], [3.077, 5.329, 2.206], [1.538, 7.993, 2.206], [4.615, 7.993, 2.206], [3.077, 8.882, 2.831], [6.153, 8.882, 2.831], [4.615, 0.888, 2.831], [3.077, 3.553, 2.831], [1.538, 0.888, 2.831], [6.153, 3.553, 2.831], [4.615, 6.217, 2.831], [1.538, 6.217, 2.831], [3.081, 8.874, 4.715], [6.159, 8.879, 4.72], [4.616, 0.884, 4.719], [3.073, 3.548, 4.726], [1.538, 0.883, 4.719], [6.15, 3.553, 4.719], [4.618, 6.214, 4.723], [1.54, 6.211, 4.723], [4.616, 9.764, 5.342], [1.55, 9.764, 5.348], [6.155, 1.778, 5.342], [4.611, 4.439, 5.349], [3.075, 1.768, 5.35], [1.533, 4.436, 5.353], [6.159, 7.104, 5.346], [3.078, 7.101, 5.347], [4.623, 9.759, 7.222], [0.002, 1.778, 7.224], [1.562, 9.758, 7.237], [0.012, 7.101, 7.241], [3.075, 1.764, 7.238], [3.079, 7.097, 7.243], [4.604, 4.438, 7.244], [1.522, 4.431, 7.257], [0.014, 10.652, 7.828], [4.626, 7.989, 7.859], [6.135, 5.334, 7.87], [3.059, 5.323, 7.869], [4.608, 2.649, 7.863], [1.55, 7.989, 7.881], [3.101, 10.65, 7.894], [1.542, 2.645, 7.885], [0.03, 10.655, 9.676], [4.604, 2.64, 9.742], [4.635, 7.978, 9.749], [1.562, 7.99, 9.785], [3.038, 5.315, 9.796], [6.124, 5.338, 9.775], [3.137, 10.64, 9.799], [1.556, 2.626, 9.802], [4.555, 4.381, 10.328], [3.135, 7.09, 10.387], [1.493, 4.42, 10.378], [6.139, 1.738, 10.399], [4.706, 9.76, 10.42], [1.546, 9.813, 10.405], [-0.009, 7.133, 10.452], [3.11, 1.739, 10.528], [1.673, 7.947, 11.879], [5.848, 5.229, 11.889], [1.165, 3.153, 12.201], [5.578, 9.102, 12.421], [5.568, 1.281, 12.51], [1.639, 10.52, 12.54], [3.136, 1.815, 12.828], [3.929, 7.154, 12.972], [4.643, 3.5, 12.995], [3.969, 10.367, 13.256], [1.248, 5.019, 13.636], [0.025, 6.97, 13.546], [1.215, 8.844, 14.032], [1.065, 1.653, 14.045], [2.407, 6.834, 14.771], [2.525, 3.435, 14.765], [4.873, 5.132, 14.721], [4.935, 8.78, 14.892], [4.955, 1.59, 14.907], [2.387, 10.584, 15.014], [0.018, 3.478, 15.86], [-0.01, 6.9, 15.902], [0.026, 10.502, 16.029], [3.153, 1.704, 16.397], [3.162, 5.167, 16.327], [3.093, 8.662, 16.324], [5.364, 1.705, 17.383], [5.382, 5.208, 17.385], [5.325, 8.653, 17.368], [1.876, 3.44, 17.376], [1.863, 6.895, 17.373], [1.981, 10.52, 17.434], [4.142, 3.447, 18.483], [4.123, 6.911, 18.521], [4.189, 10.532, 18.48], [1.088, 1.634, 18.796], [1.08, 5.155, 18.861], [1.081, 8.748, 18.765], [5.062, 1.664, 19.864], [5.087, 5.148, 19.922], [5.044, 8.749, 19.826], [2.252, 3.364, 19.902], [2.184, 6.98, 19.878], [2.244, 10.526, 19.907], [0.082, 3.398, 21.097], [0.0, 6.987, 20.997], [0.076, 10.516, 20.956], [3.164, 1.6, 21.275], [3.112, 5.186, 21.178], [3.081, 8.725, 21.181]]}}], "notes_on_the_results": {"notes": ["the search could add or remove atoms at the chemical potentials given, as if from a reservoir, and the interface energy includes what that gained; had the two crystals been their only source, with pure elements left over, the same cells would give 2.18 J/m², or less if those elements reacted in turn"]}, "run_times": ["structure search with the learned potential PET-MAD, 2 runs (106 to 205 atoms): 567 to 1,094 s each on 16 vCPUs (AMD EPYC).", "r²SCAN relaxation in our DFT code, 2 runs (106 to 205 atoms): 65 to 189 s each on 16 vCPUs (AMD EPYC).", "r²SCAN single point in our DFT code (106 atoms): 318 s on 16 vCPUs (AMD EPYC).", "r²SCAN single point in our DFT code (205 atoms): 253 s on 16 vCPUs (AMD EPYC)."]}